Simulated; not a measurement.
{"material": "amorphous La₀.₇Al₀.₃O₁.₅ on InSb", "family": "amorphous insulators on silicon, germanium and other cubic channels", "design": {"channel": "InSb", "host": "La", "guest": "Al", "share": 0.3, "nitrogen": 0}, "what": "one periodic stack of amorphous La₀.₇Al₀.₃O₁.₅ and InSb(001), with two interfaces", "formula": "Al21In48La49O117Sb40", "method": "A stack is periodic, with two abrupt interfaces on InSb(001), and has no native oxide, interlayer, hydrogen or fixed charge. Both of the channel's faces end in In. The insulator has just enough extra anions to take the electrons of the faces' cut bonds. The insulator was melted and quenched between the faces by the learned potential PET-MAD, with every mass set to 25 u, under restraints that keep the channel whole, its back bonds free of anions, the anions apart and the film unpolarised. Then r²SCAN relaxed it for up to about eight steps at one k-point, with the channel's inner planes held, and lined up the two sides by the potentials at their atoms. The insulator's edges are medians over 6 cells of the glass alone, which PET-MAD quenched and r²SCAN relaxed. They are from PBE0 with 1/ε∞ of exact exchange, in one snapshot of PET-MAD's zero-point and 300 K vibrations. The channel's edges are HSE06's at r²SCAN's lattice, with the valence edge raised as spin–orbit coupling raises r²SCAN's. The code is our DFT code, but for the channel's lattice and spin–orbit shift and the glass's ε∞, which are VASP's.", "check_against_measurements": {"summary": "This method failed its check, against internal photoemission from one group on 12 channels and photoemission from seven groups on silicon. Between channels, a change in the insulator's conduction edge over the channel's valence edge was 0.68 eV off (root mean square), where 0.5 was allowed and predicting no change gives 0.70. A change of insulator was 0.69 eV off for electrons, against 0.64, and 0.87 for holes, against 0.92. Without silica, both were about twice as far off as predicting no change. Against internal photoemission, the conduction edges of insulators other than silica lay 0.5 eV too low on silicon, on average, and 0.5 eV too high on germanium. Barriers for holes were 0.7 eV too high on average, and Al₂O₃'s and HfO₂'s on silicon 0.9 to 2.3 eV too high. Nine of the alloy channels weren't compared, SiGe among them. The channel's gap, which the barrier for electrons subtracts, is unchecked, as are the density, the permittivity and the bonds.", "properties": {}}, "caveats": ["The potential feels no long-range field, and it sets where the ions near the interface end up, and so the interface's dipole. Melting eight pairs again in r²SCAN moved their mean barriers by up to 0.7 eV, and the standard errors leave that out.", "A stack has a gap if r²SCAN gives it over 0.3 eV at its one k-point. The others are averaged in, and the mean is unsound if they are the majority.", "By our own rule, a cell is partly crystallised if its cations' strongest Bragg peak is over half a perfect crystal's. Glassy ones have 0.15 to 0.4 of it, and some lie between.", "The hybrid's gaps of these glasses can miss those of real films by about 2 eV either way. Silica's is 9.9 eV against a measured 8.9 (Afanas'ev and Stesmans, 2000)."], "caution": "Some of these results are doubtful; see the notes after them.", "this_stack": {"electron_barrier_ev": 3.493, "hole_barrier_ev": 1.998, "r2scan_gap_at_one_k_point_ev": 1.167}, "mean_of_all_stacks": {"electron_barrier_ev": 3.241, "hole_barrier_ev": 2.249, "percent_with_a_gap": 100.0}, "partly_crystallised": false, "strongest_bragg_peak_of_the_cations": 0.154, "mean_atom_of_the_channel_faces": {"bonds_to_insulator_anions": 2.125, "bonds_to_insulator_cations": 0.188, "bonds_along_the_face": 0.0, "share_with_under_four_bonds": 0.125}, "largest_force_left_ev_angstrom": 0.247, "quench_ps": 14.1, "structure_from_learned_potential": {"lattice_angstrom": [[13.113, 0.0, 0.0], [0.0, 13.113, 0.0], [0.0, 0.0, 35.769]], "sites_fractional": [["In", 0.9939, 0.976, 0.4543], ["In", 0.2585, 0.3043, 0.467], ["In", 0.0197, 0.5565, 0.4578], ["In", 0.26, 0.7507, 0.4582], ["In", 0.4461, 0.9878, 0.4575], ["In", 0.7867, 0.2472, 0.4461], ["In", 0.4817, 0.483, 0.4581], ["In", 0.7536, 0.7795, 0.4483], ["Sb", 0.1189, 0.3953, 0.4172], ["Sb", 0.3548, 0.1463, 0.4177], ["Sb", 0.1349, 0.8708, 0.4099], ["Sb", 0.3806, 0.6231, 0.4118], ["Sb", 0.6283, 0.3683, 0.4155], ["Sb", 0.8965, 0.1127, 0.4055], ["Sb", 0.6046, 0.8926, 0.4127], ["Sb", 0.869, 0.6329, 0.4091], ["In", 0.0113, 0.2615, 0.3657], ["In", 0.2522, 0.006, 0.3671], ["In", 0.003, 0.7536, 0.3653], ["In", 0.25, 0.502, 0.3666], ["In", 0.4964, 0.2451, 0.368], ["In", 0.7458, 0.9974, 0.3654], ["In", 0.5013, 0.7516, 0.366], ["In", 0.7482, 0.498, 0.3664], ["Sb", 0.125, 0.125, 0.3208], ["Sb", 0.375, 0.375, 0.3208], ["Sb", 0.125, 0.625, 0.3208], ["Sb", 0.375, 0.875, 0.3208], ["Sb", 0.625, 0.125, 0.3208], ["Sb", 0.875, 0.375, 0.3208], ["Sb", 0.625, 0.625, 0.3208], ["Sb", 0.875, 0.875, 0.3208], ["In", 0.0, 0.0, 0.275], ["In", 0.25, 0.25, 0.275], ["In", 0.0, 0.5, 0.275], ["In", 0.25, 0.75, 0.275], ["In", 0.5, 0.0, 0.275], ["In", 0.75, 0.25, 0.275], ["In", 0.5, 0.5, 0.275], ["In", 0.75, 0.75, 0.275], ["Sb", 0.125, 0.375, 0.2291], ["Sb", 0.375, 0.125, 0.2291], ["Sb", 0.125, 0.875, 0.2291], ["Sb", 0.375, 0.625, 0.2291], ["Sb", 0.625, 0.375, 0.2291], ["Sb", 0.875, 0.125, 0.2291], ["Sb", 0.625, 0.875, 0.2291], ["Sb", 0.875, 0.625, 0.2291], ["In", 0.0, 0.25, 0.1833], ["In", 0.25, 0.0, 0.1833], ["In", 0.0, 0.75, 0.1833], ["In", 0.25, 0.5, 0.1833], ["In", 0.5, 0.25, 0.1833], ["In", 0.75, 0.0, 0.1833], ["In", 0.5, 0.75, 0.1833], ["In", 0.75, 0.5, 0.1833], ["Sb", 0.125, 0.125, 0.1375], ["Sb", 0.375, 0.375, 0.1375], ["Sb", 0.125, 0.625, 0.1375], ["Sb", 0.375, 0.875, 0.1375], ["Sb", 0.625, 0.125, 0.1375], ["Sb", 0.875, 0.375, 0.1375], ["Sb", 0.625, 0.625, 0.1375], ["Sb", 0.875, 0.875, 0.1375], ["In", 0.9955, 0.0025, 0.0899], ["In", 0.2476, 0.2499, 0.0942], ["In", 0.0072, 0.4936, 0.0928], ["In", 0.2591, 0.7409, 0.0907], ["In", 0.5026, 0.9948, 0.094], ["In", 0.7604, 0.2417, 0.0894], ["In", 0.5008, 0.5033, 0.0912], ["In", 0.7583, 0.7428, 0.0928], ["Sb", 0.1227, 0.3593, 0.0457], ["Sb", 0.3574, 0.1031, 0.0527], ["Sb", 0.1353, 0.8782, 0.0473], ["Sb", 0.3823, 0.6196, 0.0393], ["Sb", 0.6326, 0.3787, 0.0474], ["Sb", 0.8713, 0.1128, 0.0354], ["Sb", 0.6302, 0.8753, 0.0471], ["Sb", 0.8738, 0.6103, 0.0467], ["In", 0.0108, 0.2332, 0.9897], ["In", 0.2709, 0.9771, 0.9963], ["In", 0.0202, 0.7328, 0.0117], ["In", 0.2895, 0.4408, 0.0052], ["In", 0.4869, 0.2342, 0.0186], ["In", 0.6786, 0.0306, 0.9958], ["In", 0.5015, 0.7723, 0.9983], ["In", 0.7828, 0.4653, 0.9933], ["O", 0.5629, 0.3586, 0.6743], ["La", 0.8404, 0.5455, 0.7128], ["La", 0.717, 0.0711, 0.8336], ["Al", 0.6616, 0.2718, 0.6878], ["O", 0.3544, 0.2654, 0.8136], ["O", 0.4699, 0.446, 0.7852], ["O", 0.8067, 0.2553, 0.5014], ["Al", 0.5899, 0.4856, 0.6855], ["O", 0.1242, 0.7425, 0.7564], ["O", 0.7395, 0.8457, 0.833], ["O", 0.5442, 0.7712, 0.7199], ["O", 0.3946, 0.3328, 0.9838], ["O", 0.9215, 0.6876, 0.6807], ["La", 0.6065, 0.846, 0.8905], ["La", 0.3629, 0.8578, 0.5425], ["O", 0.0338, 0.9688, 0.5092], ["O", 0.3068, 0.4046, 0.8899], ["O", 0.4049, 0.6208, 0.5959], ["O", 0.6434, 0.6724, 0.8785], ["La", 0.4472, 0.3836, 0.8476], ["O", 0.5154, 0.0057, 0.5097], ["La", 0.0524, 0.752, 0.903], ["O", 0.0204, 0.1807, 0.8115], ["La", 0.7083, 0.325, 0.87], ["O", 0.4239, 0.8069, 0.882], ["La", 0.8079, 0.5789, 0.8977], ["O", 0.9031, 0.1863, 0.9403], ["O", 0.8, 0.8214, 0.6525], ["O", 0.8758, 0.8718, 0.4634], ["Al", 0.1601, 0.6557, 0.5251], ["Al", 0.5099, 0.9316, 0.6261], ["O", 0.1781, 0.2632, 0.5141], ["O", 0.2873, 0.6989, 0.5166], ["O", 0.919, 0.438, 0.6571], ["O", 0.1141, 0.6752, 0.4782], ["O", 0.945, 0.1792, 0.7229], ["La", 0.9424, 0.3081, 0.7734], ["O", 0.8223, 0.053, 0.6446], ["O", 0.9662, 0.1626, 0.5553], ["O", 0.1895, 0.9401, 0.6869], ["O", 0.5287, 0.7295, 0.9415], ["Al", 0.5056, 0.7071, 0.5962], ["La", 0.5473, 0.4009, 0.9534], ["La", 0.5514, 0.1263, 0.9148], ["La", 0.9413, 0.781, 0.5138], ["La", 0.0373, 0.4932, 0.9531], ["La", 0.3389, 0.3456, 0.7542], ["Al", 0.8798, 0.2606, 0.5441], ["O", 0.1266, 0.016, 0.7754], ["La", 0.6531, 0.3846, 0.777], ["La", 0.4765, 0.1133, 0.7908], ["O", 0.5154, 0.9819, 0.5808], ["O", 0.3669, 0.4046, 0.4864], ["Al", 0.0495, 0.45, 0.6737], ["O", 0.6277, 0.1427, 0.6895], ["O", 0.8706, 0.3709, 0.9006], ["O", 0.8914, 0.0561, 0.8647], ["La", 0.466, 0.6041, 0.7491], ["O", 0.2557, 0.8522, 0.5937], ["O", 0.4963, 0.1689, 0.6294], ["La", 0.2353, 0.0104, 0.6297], ["O", 0.8487, 0.5695, 0.5784], ["O", 0.5739, 0.6761, 0.7992], ["O", 0.8789, 0.7543, 0.8881], ["O", 0.839, 0.6281, 0.83], ["O", 0.3775, 0.1215, 0.9038], ["La", 0.3426, 0.6851, 0.8331], ["O", 0.5204, 0.1995, 0.5536], ["La", 0.7574, 0.0896, 0.7345], ["La", 0.1419, 0.472, 0.8554], ["O", 0.2267, 0.4987, 0.956], ["O", 0.3285, 0.0324, 0.8142], ["O", 0.3959, 0.9931, 0.7363], ["O", 0.1243, 0.5629, 0.6756], ["O", 0.0558, 0.7916, 0.626], ["La", 0.2365, 0.2281, 0.9174], ["O", 0.3303, 0.0474, 0.5497], ["O", 0.1865, 0.0605, 0.9582], ["La", 0.9648, 0.2315, 0.8703], ["O", 0.8384, 0.047, 0.7868], ["Al", 0.1647, 0.2293, 0.6419], ["La", 0.3068, 0.5699, 0.66], ["La", 0.1048, 0.7728, 0.6876], ["O", 0.9425, 0.5814, 0.5077], ["O", 0.5401, 0.3098, 0.8993], ["O", 0.7467, 0.2758, 0.6492], ["O", 0.4597, 0.2276, 0.7423], ["O", 0.7415, 0.0259, 0.5656], ["La", 0.142, 0.3667, 0.5666], ["Al", 0.883, 0.4958, 0.5382], ["La", 0.9197, 0.239, 0.6658], ["O", 0.9525, 0.8359, 0.7306], ["O", 0.7694, 0.2681, 0.5733], ["O", 0.6309, 0.9576, 0.6436], ["Al", 0.9044, 0.5473, 0.7989], ["O", 0.7552, 0.4643, 0.526], ["O", 0.4046, 0.9737, 0.6518], ["O", 0.7372, 0.2863, 0.7284], ["La", 0.6567, 0.8235, 0.7682], ["O", 0.6405, 0.5287, 0.9279], ["O", 0.4955, 0.7981, 0.6328], ["Al", 0.4624, 0.0776, 0.5492], ["La", 0.9037, 0.7087, 0.6157], ["O", 0.6844, 0.9688, 0.9405], ["O", 0.9544, 0.6282, 0.7631], ["O", 0.0935, 0.9697, 0.5853], ["O", 0.7171, 0.1571, 0.8915], ["O", 0.6282, 0.0124, 0.7753], ["La", 0.1392, 0.5538, 0.7524], ["O", 0.8777, 0.8369, 0.5687], ["O", 0.5224, 0.7706, 0.5522], ["O", 0.2665, 0.1786, 0.6689], ["La", 0.666, 0.6156, 0.5393], ["Al", 0.5968, 0.6008, 0.8389], ["La", 0.1992, 0.1686, 0.8171], ["La", 0.6516, 0.905, 0.5388], ["La", 0.125, 0.1065, 0.7193], ["O", 0.0252, 0.5643, 0.895], ["O", 0.0674, 0.6841, 0.9609], ["La", 0.4444, 0.1249, 0.6898], ["O", 0.3135, 0.4029, 0.584], ["O", 0.3464, 0.8775, 0.4771], ["O", 0.4925, 0.5766, 0.6786], ["O", 0.0132, 0.9318, 0.9235], ["Al", 0.7537, 0.9459, 0.6614], ["O", 0.5975, 0.4027, 0.5833], ["O", 0.9112, 0.3648, 0.9822], ["O", 0.9461, 0.3805, 0.5496], ["O", 0.8309, 0.2773, 0.8254], ["O", 0.2593, 0.6188, 0.8918], ["Al", 0.3112, 0.5135, 0.9181], ["La", 0.392, 0.8465, 0.7004], ["O", 0.5549, 0.0003, 0.8649], ["O", 0.0932, 0.7471, 0.5517], ["La", 0.3331, 0.7482, 0.9332], ["O", 0.5734, 0.1437, 0.9814], ["O", 0.6035, 0.232, 0.8192], ["Al", 0.1355, 0.9866, 0.9209], ["O", 0.6496, 0.4758, 0.8368], ["O", 0.0986, 0.299, 0.9483], ["La", 0.6658, 0.1326, 0.6125], ["Al", 0.1241, 0.8358, 0.5873], ["La", 0.3627, 0.5308, 0.5424], ["La", 0.7617, 0.4296, 0.613], ["O", 0.6316, 0.6602, 0.6019], ["O", 0.7646, 0.9224, 0.7102], ["O", 0.3805, 0.8699, 0.9784], ["O", 0.4326, 0.5476, 0.9354], ["O", 0.8263, 0.4635, 0.7724], ["Al", 0.8464, 0.7631, 0.8398], ["O", 0.1931, 0.2357, 0.7557], ["O", 0.2455, 0.8304, 0.8349], ["O", 0.2375, 0.5401, 0.8075], ["Al", 0.5424, 0.6121, 0.912], ["O", 0.066, 0.144, 0.6559], ["O", 0.1353, 0.2922, 0.8645], ["O", 0.0245, 0.4257, 0.7222], ["Al", 0.8453, 0.3086, 0.9436], ["O", 0.7539, 0.7172, 0.7236], ["O", 0.953, 0.8063, 0.8119], ["O", 0.864, 0.5566, 0.9558], ["O", 0.6263, 0.5078, 0.7319], ["O", 0.2131, 0.873, 0.9171], ["Al", 0.993, 0.7571, 0.7679], ["O", 0.3631, 0.7457, 0.7696], ["O", 0.4805, 0.5772, 0.8648], ["O", 0.7346, 0.7557, 0.5064], ["La", 0.8578, 0.019, 0.9238], ["La", 0.1449, 0.0981, 0.5387], ["O", 0.7043, 0.5322, 0.6638], ["O", 0.7203, 0.343, 0.9545], ["La", 0.3358, 0.9667, 0.8727], ["La", 0.6362, 0.7104, 0.6688], ["O", 0.1608, 0.0682, 0.8817], ["O", 0.1125, 0.3531, 0.6461], ["O", 0.0131, 0.4682, 0.8083], ["La", 0.9809, 0.9965, 0.8122], ["O", 0.2782, 0.7211, 0.6825], ["O", 0.1837, 0.1987, 0.5945], ["La", 0.4582, 0.3174, 0.6065], ["La", 0.644, 0.3259, 0.5286], ["O", 0.1761, 0.5309, 0.5408], ["La", 0.2552, 0.8919, 0.7771], ["Al", 0.8478, 0.7969, 0.7025], ["O", 0.5357, 0.5241, 0.5105], ["La", 0.9124, 0.0093, 0.5846], ["O", 0.3076, 0.5085, 0.7227]]}, "structure_after_r2scan": {"lattice_angstrom": [[13.113, 0.0, 0.0], [0.0, 13.113, 0.0], [0.0, 0.0, 35.769]], "sites_fractional": [["In", 0.9883, 0.9769, 0.4583], ["In", 0.2553, 0.3017, 0.4688], ["In", 0.0204, 0.5499, 0.4535], ["In", 0.2599, 0.7434, 0.4577], ["In", 0.4492, 0.9772, 0.4568], ["In", 0.7891, 0.2488, 0.4516], ["In", 0.4802, 0.4753, 0.4611], ["In", 0.7557, 0.784, 0.4479], ["Sb", 0.121, 0.3887, 0.4157], ["Sb", 0.3563, 0.1422, 0.4195], ["Sb", 0.1317, 0.8723, 0.4131], ["Sb", 0.3827, 0.6169, 0.4127], ["Sb", 0.6294, 0.3663, 0.4174], ["Sb", 0.8911, 0.1127, 0.4076], ["Sb", 0.6064, 0.8905, 0.4103], ["Sb", 0.868, 0.636, 0.4076], ["In", 0.0073, 0.2572, 0.3661], ["In", 0.2502, 0.0049, 0.3686], ["In", 0.0049, 0.7561, 0.3657], ["In", 0.2506, 0.5009, 0.3665], ["In", 0.4966, 0.2445, 0.3693], ["In", 0.7467, 0.9992, 0.365], ["In", 0.4995, 0.7477, 0.366], ["In", 0.7468, 0.4969, 0.3671], ["Sb", 0.125, 0.125, 0.3208], ["Sb", 0.375, 0.375, 0.3208], ["Sb", 0.125, 0.625, 0.3208], ["Sb", 0.375, 0.875, 0.3208], ["Sb", 0.625, 0.125, 0.3208], ["Sb", 0.875, 0.375, 0.3208], ["Sb", 0.625, 0.625, 0.3208], ["Sb", 0.875, 0.875, 0.3208], ["In", 0.0, 0.0, 0.275], ["In", 0.25, 0.25, 0.275], ["In", 0.0, 0.5, 0.275], ["In", 0.25, 0.75, 0.275], ["In", 0.5, 0.0, 0.275], ["In", 0.75, 0.25, 0.275], ["In", 0.5, 0.5, 0.275], ["In", 0.75, 0.75, 0.275], ["Sb", 0.125, 0.375, 0.2291], ["Sb", 0.375, 0.125, 0.2291], ["Sb", 0.125, 0.875, 0.2291], ["Sb", 0.375, 0.625, 0.2291], ["Sb", 0.625, 0.375, 0.2291], ["Sb", 0.875, 0.125, 0.2291], ["Sb", 0.625, 0.875, 0.2291], ["Sb", 0.875, 0.625, 0.2291], ["In", 0.0, 0.25, 0.1833], ["In", 0.25, 0.0, 0.1833], ["In", 0.0, 0.75, 0.1833], ["In", 0.25, 0.5, 0.1833], ["In", 0.5, 0.25, 0.1833], ["In", 0.75, 0.0, 0.1833], ["In", 0.5, 0.75, 0.1833], ["In", 0.75, 0.5, 0.1833], ["Sb", 0.125, 0.125, 0.1375], ["Sb", 0.375, 0.375, 0.1375], ["Sb", 0.125, 0.625, 0.1375], ["Sb", 0.375, 0.875, 0.1375], ["Sb", 0.625, 0.125, 0.1375], ["Sb", 0.875, 0.375, 0.1375], ["Sb", 0.625, 0.625, 0.1375], ["Sb", 0.875, 0.875, 0.1375], ["In", 0.9956, 0.0015, 0.089], ["In", 0.2485, 0.2486, 0.0937], ["In", 0.0029, 0.4968, 0.0911], ["In", 0.2565, 0.7423, 0.0904], ["In", 0.5028, 0.9942, 0.0935], ["In", 0.7605, 0.2432, 0.0887], ["In", 0.5053, 0.4986, 0.0908], ["In", 0.7601, 0.7417, 0.0923], ["Sb", 0.1229, 0.3609, 0.0467], ["Sb", 0.3535, 0.0978, 0.0523], ["Sb", 0.1327, 0.8763, 0.0462], ["Sb", 0.3826, 0.619, 0.0424], ["Sb", 0.6367, 0.378, 0.0458], ["Sb", 0.8712, 0.1148, 0.0363], ["Sb", 0.6331, 0.8763, 0.0477], ["Sb", 0.8638, 0.6074, 0.0439], ["In", 0.0095, 0.2372, 0.9899], ["In", 0.2688, 0.9721, 0.9936], ["In", 0.0142, 0.7294, 0.0107], ["In", 0.2905, 0.4432, 0.0066], ["In", 0.4902, 0.2296, 0.0218], ["In", 0.682, 0.0295, 0.9955], ["In", 0.5021, 0.7702, 0.0012], ["In", 0.7661, 0.4754, 0.9837], ["O", 0.5827, 0.3513, 0.6837], ["La", 0.8533, 0.5416, 0.7126], ["La", 0.721, 0.095, 0.8299], ["Al", 0.6843, 0.2686, 0.6907], ["O", 0.3533, 0.2542, 0.8126], ["O", 0.4688, 0.4369, 0.7855], ["O", 0.8172, 0.2489, 0.506], ["Al", 0.5957, 0.4805, 0.6898], ["O", 0.1286, 0.7319, 0.756], ["O", 0.7437, 0.8269, 0.8319], ["O", 0.5446, 0.7608, 0.7219], ["O", 0.3957, 0.3315, 0.9892], ["O", 0.9314, 0.6899, 0.6822], ["La", 0.6103, 0.841, 0.8894], ["La", 0.369, 0.8461, 0.5423], ["O", 0.0225, 0.0178, 0.511], ["O", 0.3137, 0.3981, 0.893], ["O", 0.3964, 0.6282, 0.5977], ["O", 0.6502, 0.6597, 0.8843], ["La", 0.4465, 0.3683, 0.8465], ["O", 0.5232, 0.9892, 0.5076], ["La", 0.0612, 0.7511, 0.9029], ["O", 0.0199, 0.1803, 0.8081], ["La", 0.708, 0.3264, 0.8735], ["O", 0.4317, 0.802, 0.884], ["La", 0.8253, 0.5771, 0.8958], ["O", 0.9095, 0.1859, 0.9407], ["O", 0.7971, 0.8033, 0.6489], ["O", 0.8799, 0.8657, 0.4697], ["Al", 0.1562, 0.6528, 0.5237], ["Al", 0.5171, 0.9295, 0.6252], ["O", 0.176, 0.2693, 0.5165], ["O", 0.2843, 0.6933, 0.516], ["O", 0.9227, 0.4673, 0.6483], ["O", 0.1133, 0.6644, 0.4762], ["O", 0.9609, 0.1694, 0.7121], ["La", 0.9184, 0.2802, 0.7674], ["O", 0.8407, 0.0409, 0.6343], ["O", 0.972, 0.183, 0.5703], ["O", 0.2016, 0.9276, 0.6879], ["O", 0.5321, 0.7287, 0.9453], ["Al", 0.5074, 0.7001, 0.5989], ["La", 0.5387, 0.3903, 0.9536], ["La", 0.5544, 0.119, 0.9149], ["La", 0.9193, 0.7451, 0.5163], ["La", 0.042, 0.4902, 0.9532], ["La", 0.3466, 0.3294, 0.7509], ["Al", 0.8818, 0.2664, 0.5498], ["O", 0.1245, 0.0073, 0.7772], ["La", 0.6517, 0.3824, 0.7776], ["La", 0.4727, 0.0935, 0.7893], ["O", 0.5072, 0.9679, 0.5782], ["O", 0.3613, 0.4023, 0.4879], ["Al", 0.0472, 0.4511, 0.6691], ["O", 0.6424, 0.142, 0.6839], ["O", 0.8759, 0.3722, 0.9009], ["O", 0.8934, 0.054, 0.8606], ["La", 0.4561, 0.5938, 0.7489], ["O", 0.2554, 0.8465, 0.5912], ["O", 0.5045, 0.1558, 0.6257], ["La", 0.2373, 0.9947, 0.6314], ["O", 0.8463, 0.5887, 0.5701], ["O", 0.5594, 0.6703, 0.8074], ["O", 0.8888, 0.7492, 0.8869], ["O", 0.8499, 0.6192, 0.8298], ["O", 0.3786, 0.1149, 0.9086], ["La", 0.355, 0.6774, 0.8351], ["O", 0.5038, 0.1889, 0.5466], ["La", 0.7433, 0.0681, 0.7309], ["La", 0.1474, 0.4684, 0.8556], ["O", 0.2311, 0.4984, 0.9574], ["O", 0.3256, 0.0213, 0.8154], ["O", 0.403, 0.9936, 0.737], ["O", 0.132, 0.5569, 0.669], ["O", 0.0617, 0.7883, 0.6247], ["La", 0.2362, 0.2238, 0.9179], ["O", 0.3314, 0.0367, 0.5434], ["O", 0.179, 0.0623, 0.9602], ["La", 0.9656, 0.232, 0.8668], ["O", 0.843, 0.0865, 0.781], ["Al", 0.1899, 0.2348, 0.6419], ["La", 0.3139, 0.5563, 0.6576], ["La", 0.1155, 0.7573, 0.6866], ["O", 0.9351, 0.5629, 0.5014], ["O", 0.5393, 0.3017, 0.9005], ["O", 0.7739, 0.2794, 0.6538], ["O", 0.4758, 0.2146, 0.7434], ["O", 0.7382, 0.0339, 0.5599], ["La", 0.1319, 0.3736, 0.5697], ["Al", 0.8747, 0.4932, 0.5363], ["La", 0.942, 0.2034, 0.6516], ["O", 0.9572, 0.8357, 0.7327], ["O", 0.7694, 0.2727, 0.5772], ["O", 0.644, 0.9573, 0.637], ["Al", 0.912, 0.5365, 0.7979], ["O", 0.7469, 0.4575, 0.5285], ["O", 0.4131, 0.9705, 0.6523], ["O", 0.7451, 0.2684, 0.7349], ["La", 0.6519, 0.8014, 0.7729], ["O", 0.6463, 0.5306, 0.9424], ["O", 0.5075, 0.7958, 0.6338], ["Al", 0.4641, 0.0621, 0.5446], ["La", 0.9123, 0.6983, 0.6171], ["O", 0.687, 0.9684, 0.941], ["O", 0.9575, 0.6225, 0.763], ["O", 0.0958, 0.9671, 0.5832], ["O", 0.7237, 0.1525, 0.8925], ["O", 0.6338, 0.9972, 0.7763], ["La", 0.1429, 0.5426, 0.7538], ["O", 0.8616, 0.8313, 0.5659], ["O", 0.5269, 0.7573, 0.5538], ["O", 0.3041, 0.2169, 0.6668], ["La", 0.6589, 0.6114, 0.5407], ["Al", 0.5957, 0.592, 0.8449], ["La", 0.1989, 0.1609, 0.8167], ["La", 0.6589, 0.8968, 0.5421], ["La", 0.1273, 0.0958, 0.7203], ["O", 0.0291, 0.564, 0.8954], ["O", 0.0755, 0.6833, 0.9621], ["La", 0.4559, 0.127, 0.6878], ["O", 0.3009, 0.4221, 0.5924], ["O", 0.3516, 0.866, 0.4756], ["O", 0.4943, 0.5647, 0.6802], ["O", 0.0141, 0.9296, 0.923], ["Al", 0.7694, 0.9354, 0.6522], ["O", 0.5762, 0.3699, 0.5866], ["O", 0.9078, 0.3677, 0.9819], ["O", 0.9431, 0.3876, 0.5527], ["O", 0.8229, 0.2687, 0.8268], ["O", 0.2661, 0.615, 0.8939], ["Al", 0.3183, 0.5098, 0.9197], ["La", 0.3957, 0.8436, 0.7012], ["O", 0.5499, 0.994, 0.8666], ["O", 0.0863, 0.747, 0.5485], ["La", 0.3381, 0.7438, 0.9343], ["O", 0.5738, 0.1408, 0.9831], ["O", 0.6, 0.2342, 0.8231], ["Al", 0.1353, 0.9865, 0.9219], ["O", 0.6534, 0.4716, 0.8388], ["O", 0.1043, 0.3037, 0.9512], ["La", 0.6749, 0.1389, 0.6128], ["Al", 0.1234, 0.8331, 0.5847], ["La", 0.3574, 0.5314, 0.5465], ["La", 0.7623, 0.4303, 0.6159], ["O", 0.6248, 0.6357, 0.6038], ["O", 0.7885, 0.9223, 0.7012], ["O", 0.3813, 0.8651, 0.9818], ["O", 0.4356, 0.5447, 0.9416], ["O", 0.8318, 0.4538, 0.7721], ["Al", 0.8563, 0.7544, 0.8387], ["O", 0.2037, 0.22, 0.7536], ["O", 0.2488, 0.8171, 0.8389], ["O", 0.2446, 0.5367, 0.8092], ["Al", 0.5508, 0.6083, 0.9195], ["O", 0.1126, 0.1279, 0.654], ["O", 0.138, 0.287, 0.8647], ["O", 0.0158, 0.4349, 0.7174], ["Al", 0.8485, 0.3069, 0.9433], ["O", 0.7596, 0.7214, 0.7249], ["O", 0.9608, 0.8015, 0.8116], ["O", 0.873, 0.5636, 0.9557], ["O", 0.6255, 0.5143, 0.736], ["O", 0.2185, 0.8761, 0.9218], ["Al", 0.9983, 0.7506, 0.7675], ["O", 0.3655, 0.7423, 0.7717], ["O", 0.4863, 0.5645, 0.8729], ["O", 0.7272, 0.7462, 0.5038], ["La", 0.8573, 0.0221, 0.9204], ["La", 0.1608, 0.1042, 0.5414], ["O", 0.709, 0.5272, 0.6674], ["O", 0.7201, 0.3374, 0.951], ["La", 0.3398, 0.9625, 0.8744], ["La", 0.6399, 0.7026, 0.6714], ["O", 0.166, 0.0665, 0.8832], ["O", 0.1015, 0.3399, 0.6444], ["O", 0.0234, 0.4653, 0.8083], ["La", 0.9695, 0.9938, 0.8058], ["O", 0.2883, 0.7106, 0.6838], ["O", 0.2181, 0.2121, 0.594], ["La", 0.4198, 0.2789, 0.5981], ["La", 0.6341, 0.3202, 0.5325], ["O", 0.1689, 0.5306, 0.5417], ["La", 0.2513, 0.8773, 0.7803], ["Al", 0.8554, 0.7966, 0.7025], ["O", 0.53, 0.5105, 0.5141], ["La", 0.9148, 0.0065, 0.5699], ["O", 0.3055, 0.4948, 0.7242]]}, "definitions": "The barrier for holes is the channel's valence edge less the insulator's, and that for electrons is the insulator's conduction edge less the channel's. By our own rule, the glass's valence edge passes over one filled level for every 20 anions, which in oxides usually puts it 0.2 to 0.7 eV under the highest, and with nitrogen can put it further. Its conduction edge passes over up to as many empty levels that are spread over fewer than ten atoms.", "notes_on_the_results": {"caveats": ["The channel has next to no gap in this calculation, and any that the real one has would lower the barrier for electrons."]}, "run_times": ["r²SCAN and HSE06 on the channel's crystal in our DFT code (8 atoms): 59 s on 16 vCPUs (AMD EPYC).", "melt, quench and vibrations of the glass with PET-MAD, 6 runs (100 atoms): 1,392 to 1,941 s each on 4 vCPUs (AMD EPYC).", "r²SCAN relaxation of the glass in our DFT code, 6 runs (100 atoms): 110 to 1,092 s each on 16 vCPUs (AMD EPYC, Intel Xeon).", "levels of the glass in our DFT code, once with HSE06 and twice with dielectric-dependent PBE0, 6 runs (100 atoms): 223 to 820 s each on 16 vCPUs (AMD EPYC, Intel Xeon).", "melt and quench of the insulator on the channel with PET-MAD, 10 runs (275 atoms): 590 to 1,672 s each on 16 vCPUs (AMD EPYC, Intel Xeon).", "r²SCAN relaxation of the stack in our DFT code, 10 runs (275 atoms): 426 to 1,100 s each on 16 vCPUs (AMD EPYC)."]}